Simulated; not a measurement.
{"formula": "CaPt2Si3", "space_group": "C2/m", "property": "relaxed structure and formation energy", "method": {"name": "r²SCAN", "program": "our DFT code", "known_error": "On alloys and other crystals with few anions or none in our tests, it missed measured formation enthalpies by 0.05 eV per atom and volumes by 1.5% on average. Its competing phases and elements may have used any of our builds. Put on one zero, their energies agreed within 0.13 meV per atom in nine of ten, but about one magnetic run in fifty ended in another state."}, "notes": ["A learned potential took the relaxation's first steps, and DFT finished it. No distortion of lower symmetry was looked for, except any that an order of spins or orbitals brings, so the crystal may be unstable against one.", "The values with spin–orbit coupling rest on a further run, with no atom moved. All the others leave it out. In our tests on six compounds, our DFT code and VASP differed by 0.01 eV per atom on average in the coupling's effect on the formation energy.", "The hull is built from a list of measured and predicted phases of these elements, in the same method. Most of those were relaxed by a learned potential and then loosely by DFT, which in a few left the potential's cell as it was.", "In our tests the cohesive energies of 22 transition metals missed by 0.4 eV per atom on average, and a compound carries its elements' errors in proportion.", "The states at the Fermi level are averaged over about 0.1 eV.", "A label such as Ca1 counts that element's sites, in the structure's order.", "The formation energy is relative to fcc Ca, fcc Pt and diamond Si.", "Our list of phases has no other structure of this formula, so none was compared."], "values": {"formation_energy_eV_per_atom": -0.748, "energy_above_hull_meV_per_atom": 100, "cohesive_energy_eV_per_atom": 5.32, "band_gap_eV": 0.0, "states_at_fermi_level_per_eV_per_atom": 0.21, "unenhanced_sommerfeld_coefficient_mJ_per_K2_per_mol_of_atoms": 0.5, "density_g_per_cm3": 8.48, "volume_Å3_per_atom": 16.8, "magnetic_order": "none", "formation_energy_with_spin_orbit_eV_per_atom": -0.738, "band_gap_with_spin_orbit_eV": 0.0, "states_at_fermi_level_with_spin_orbit_per_eV_per_atom": 0.21, "dimensions_of_bonding": 3, "is_polar": false, "nearest_neighbours_Å": {"Pt–Si": 2.39, "Si–Si": 2.44, "Ca–Si": 3.03, "Ca–Pt": 3.09}, "neighbours": {"Ca1": "6 Pt (4 at 3.09 and 2 at 3.11 Å) and 10 Si (4 at 3.12, 4 at 3.33 and 2 at 3.53 Å)", "Ca2": "9 Si at 3.03 to 3.41 Å and 6 Pt (2 at 3.22, 2 at 3.23 and 2 at 3.25 Å) [1 more Si at 3.69 Å]", "Pt1": "6 Si at 2.46 to 2.60 Å and 3 Ca (1 at 3.11 and 2 at 3.23 Å)", "Pt2": "7 Si at 2.39 to 2.61 Å, 1 Pt at 2.79 Å and 2 Ca at 3.25 Å", "Pt3": "5 Si at 2.43 to 2.51 Å, 1 Pt at 2.79 Å and 4 Ca (2 at 3.09 and 2 at 3.22 Å)", "Si1": "4 Pt (2 at 2.51 and 2 at 2.59 Å), 4 Si at 2.53 Å and 4 Ca at 3.41 Å [icosahedron]", "Si2": "4 Pt (2 at 2.46 and 2 at 2.61 Å), 3 Si (2 at 2.53 and 1 at 2.88 Å) and 3 Ca (1 at 3.05, 1 at 3.23 and 1 at 3.53 Å) [3 more Si at 3.04 to 3.35 Å]", "Si3": "4 Pt (1 at 2.39, 1 at 2.46 and 2 at 2.52 Å), 3 Si (2 at 2.83 and 1 at 2.88 Å) and 2 Ca at 3.07 Å [1 more Ca at 3.69 Å]", "Si4": "4 Pt (1 at 2.43, 1 at 2.54 and 2 at 2.60 Å), 1 Si at 2.44 Å and 4 Ca (2 at 3.03 and 2 at 3.33 Å) [1 more Ca at 3.98 Å]", "Si5": "3 Si (1 at 2.44 and 2 at 2.83 Å), 4 Pt (1 at 2.47, 2 at 2.48 and 1 at 2.49 Å) and 3 Ca (2 at 3.12 and 1 at 3.29 Å)"}, "lowest_mixture_of_other_formulas": [{"formula": "Ca2Pt3Si5", "space_group": "Ibam", "share_of_atoms": 0.833, "formation_energy_eV_per_atom": -0.881, "structure_is_from": "the Materials Project"}, {"formula": "PtSi", "space_group": "Pnma", "share_of_atoms": 0.167, "formation_energy_eV_per_atom": -0.69, "structure_is_from": "the Materials Project"}], "energy_above_that_mixture_meV_per_atom": 100}, "structure": {"cell": {"a": 16.031, "b": 4.043, "c": 9.677, "beta": 105.35}, "sites": [["Ca", "2a", 0, 0, 0], ["Ca", "4i", 0.1547, 0, 0.7071], ["Pt", "4i", 0.2008, 0, 0.1087], ["Pt", "4i", 0.3515, 0, 0.5582], ["Pt", "4i", 0.4893, 0, 0.236], ["Si", "2d", 0, 0.5, 0.5], ["Si", "4i", 0.0424, 0, 0.3768], ["Si", "4i", 0.2206, 0, 0.37], ["Si", "4i", 0.349, 0, 0.0616], ["Si", "4i", 0.3671, 0, 0.8186]], "relaxed_in": "r²SCAN", "before_relaxation": {"source": "a calculated one from the Alexandria database", "space_group": "C2/m", "cell": {"a": 16.106, "b": 4.083, "c": 9.728, "beta": 105.12}, "sites": [["Ca", "2a", 0, 0, 0], ["Ca", "4i", 0.1555, 0, 0.7076], ["Pt", "4i", 0.2009, 0, 0.1078], ["Pt", "4i", 0.351, 0, 0.5576], ["Pt", "4i", 0.4884, 0, 0.2334], ["Si", "2d", 0, 0.5, 0.5], ["Si", "4i", 0.0426, 0, 0.3749], ["Si", "4i", 0.2204, 0, 0.3701], ["Si", "4i", 0.3486, 0, 0.0613], ["Si", "4i", 0.3679, 0, 0.8196]]}}, "notes_on_the_results": {"notes": ["No lower state came from starting with parallel spins.", "Its electrons could fill whole bands, but these overlap the next by at least 1.94 eV."]}, "run_times": {"relaxation_and_ground_state": ["The learned potential PET-MAD, first guess at the structure, which DFT may not use (18 atoms): 10 s on 4 vCPUs (AMD EPYC).", "Our DFT code, r²SCAN single point (18 atoms, 36 k-points, spin-polarised): 28 s on 4 vCPUs (Intel Xeon).", "Our DFT code, r²SCAN single point, 4 runs (18 atoms): from 6 s (120 k-points, light settings) to 17 s (120 k-points, spin-polarised, light settings) on 16 vCPUs (Intel Xeon), summing to 51 s.", "Our DFT code, r²SCAN relaxation (18 atoms, 144 k-points, 7 steps): 25 s on 16 vCPUs (Intel Xeon).", "Our DFT code, r²SCAN single point with band energies (18 atoms, 160 k-points, bands at 229 k-points): 27 s on 16 vCPUs (Intel Xeon).", "Our DFT code, r²SCAN single point with density of states (18 atoms, 60 k-points, 480-point k-mesh for the density of states): 18 s on 16 vCPUs (Intel Xeon).", "Our DFT code, r²SCAN+SOC single point with density of states (18 atoms, 60 k-points, 480-point k-mesh for the density of states): 79 s on 16 vCPUs (Intel Xeon).", "Together these used 56 vCPU-minutes."]}}